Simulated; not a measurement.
{"formula": "SrCaV2O6", "space_group": "Pmc2_1", "property": "orbital make-up of the electronic states", "method": {"name": "r²SCAN+U (U = 1 eV on V), with Löwdin's projections of the states", "program": "our DFT code", "known_error": "In our tests on eleven compounds of Cr to Ni, VASP's U, which acts on other orbitals than our DFT code's, gave the d states 1 to 9 points more of the valence edge, in one made the lowest empty state another band's, and moved the d states' centre up by up to 0.4 eV and the anion's p down by up to 0.6 in the five where those were compared, while another choice of orbitals often changes a share by 10 to 60% of itself."}, "notes": ["Our DFT code projects the states on free atoms' orbitals, made orthogonal by Löwdin's method, and our own script averages over energy, so counts and shares are approximate.", "A shell's centre is the mean energy of the middle 80% of its filled states, over all its element's atoms, and its marks are the means around their 10% and 90% points. Its count includes its share of the bonds, so a formally empty shell has one too.", "What a shell has below the lowest energy that is counted, as in the 2s bands of N, O and F, is left out, so its count can be short.", "Energies are from the valence-band top, and states are counted down to −12 eV. A shell may have gaps between its marks, so its centre is a mean and needn't be a level. Weight in a distant band can pull a mark far out, and the centre too.", "The U lowers the filled states of the shell that it acts on and raises the empty ones, so these figures depend on its size.", "The shares of the highest filled and the lowest empty state are means over any states that are degenerate with them. Those within 0.3 eV can differ, since a flatter band nearby can outweigh that state.", "The rest of the states lies in shells that aren't named, such as most elements' outer s, or in no orbital, as between the atoms. Most metals' empty p shells aren't projected on, so their neighbours' counts and shares take in part of that weight.", "The empty d shells of Sr and Ca are projected on for the shares, and not for the counts.", "The d shells of Sr and Ca are wide enough to take in part of the neighbours' states, so their weight in the filled states can be too high.", "The remaining notes are on the crystal's structure and ground state.", "r²SCAN+U can choose the wrong magnetic order, or give one to a crystal that really has none.", "A U can give moments to a compound with one d electron that really has none, as it does the metal SrVO₃, and VO₂, whose ions really pair."], "caution": "The crystal's structure or ground state is in some doubt; see the notes after the results.", "values": {"filled_shells": {"V 3d": {"electrons_per_atom": 3.0, "centre_eV": -3.76, "lower_mark_eV": -5.9, "upper_mark_eV": -0.1}, "O 2p": {"electrons_per_atom": 5.1, "centre_eV": -3.66, "lower_mark_eV": -5.7, "upper_mark_eV": -1.8}}, "shares_within_0.3_eV_of_the_valence_band_top_percent": {"V 3d": 67, "O 2p": 29, "Sr 4d": 1, "Ca 3d": 1, "the rest": 2}, "shares_within_0.3_eV_of_the_conduction_band_bottom_percent": {"V 3d": 83, "O 2p": 15, "Ca 3d": 1, "Sr 4d": 1, "the rest": 1}, "shares_of_the_highest_filled_state_percent": {"V 3d": 64, "O 2p": 33, "Sr 4d": 1, "Ca 3d": 1, "the rest": 2}, "shares_of_the_lowest_empty_state_percent": {"V 3d": 87, "O 2p": 12, "Ca 3d": 1, "Sr 4d": 1}}, "structure": {"cell": {"a": 7.793, "b": 5.37, "c": 5.335}, "sites": [["Sr", "2a", 0, 0.2481, 0], ["Ca", "2b", 0.5, 0.2476, 0.034], ["V", "4c", 0.2547, 0.2485, 0.5128], ["O", "2a", 0, 0.2844, 0.5135], ["O", "2b", 0.5, 0.1979, 0.5042], ["O", "4c", 0.2359, 0.0359, 0.2421], ["O", "4c", 0.2786, 0.4639, 0.7803]], "relaxed_in": "r²SCAN+U (U = 1 eV on V)", "starting_structure": "a calculated one from the Alexandria database"}, "ground_state": {"method": "r²SCAN+U", "program": "our DFT code", "energy_above_hull_meV_per_atom": 30, "magnetic_order": "antiferromagnetic"}, "notes_on_the_results": {"notes": ["The remaining notes are on the crystal's structure and ground state.", "The electrons with a U may settle in several states, and this is the lowest that a search found in this cell."]}, "run_times": {"this_property": ["Our DFT code, r²SCAN+U single point with density of states, 2 runs (20 atoms, 144 k-points, 847-point k-mesh for the density of states, spin-polarised): 2.8 to 3.2 min each on 16 vCPUs (AMD EPYC).", "Of these, the runs added for the analysis of the shells (methods run: r²SCAN+U) used 45 vCPU-minutes.", "Of these, the runs added for the analysis of the band edges (methods run: r²SCAN+U) used 52 vCPU-minutes.", "A calculation may also rest on runs that weren't added for it."]}}